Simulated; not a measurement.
{"series": "Capture at the (+1/0) level of Ti on a cation's site, in several hosts", "what_changes": "the host", "about": "These values are gathered from the members' own records, and the series may have further members that aren't given here. A pair of members is compared in the methods that have both. The methods disagree on it if two put it in opposite orders, each by more than any stated margin, and it's otherwise too close to tell if one is within that margin. Signs are counted likewise. A percentage is null where the mean size is within the margin. Agreement between methods doesn't show that they're right.", "quantities": [{"quantity": "the level above the valence band, in eV", "methods_and_checks": ["DFT, in supercells of 120 to 224 sites, with the screened hybrid HSE06, r²SCAN with 1/ε∞ of exact exchange (DD-r²SCAN), the middle-range hybrid HISS and plain r²SCAN. Each has its own band edges and its own curves, along the line between the two charges' minima. A small v is a vacancy. HSE06's levels passed their lab check, missing 55 measured ones, mostly in Si, Ge and GaN, by 0.13 eV on average (10% of the gap), while HISS's and r²SCAN's failed it. HSE06's differences within a host missed by 0.14 eV, nearly their own mean size, its only three in oxides were about 0.4 eV too shallow, and no gate oxide or silicon nitride was checked."], "members": [{"member": "Ti_Ga in In₀.₅Ga₀.₅As, with In and Ga in alternate (001) planes (the real alloy is mostly random)", "note": "Its own record has further notes. It's outside the gap in HISS and r²SCAN.", "DD-r²SCAN": 0.33, "HISS": -0.07, "r²SCAN": 0.3}, {"member": "Ti_Ga in zinc-blende GaAs", "DD-r²SCAN": 0.41, "HISS": 0.07, "r²SCAN": 0.38}, {"member": "Ti_In in zinc-blende InP", "DD-r²SCAN": 0.73, "HISS": 0.37, "r²SCAN": 0.66}, {"member": "Ti_Cd in zinc-blende CdTe", "HSE06": 0.73, "DD-r²SCAN": 0.8, "r²SCAN": 0.67}, {"member": "Ti_Al in zinc-blende AlAs", "HSE06": 0.65, "DD-r²SCAN": 0.82, "r²SCAN": 0.75}, {"member": "Ti_Zn in zinc-blende ZnTe", "HSE06": 0.64, "DD-r²SCAN": 0.68}, {"member": "Ti_Ga in zinc-blende GaP", "HSE06": 0.57, "DD-r²SCAN": 0.67, "HISS": 0.41, "r²SCAN": 0.57}, {"member": "Ti_Zn in zinc-blende ZnSe", "DD-r²SCAN": 1.45, "HISS": 1.35}, {"member": "Ti_Sn in rutile SnO₂", "DD-r²SCAN": 0.93}, {"member": "Ti_Ga in wurtzite GaN", "note": "It's outside the gap in r²SCAN.", "HSE06": 2.96, "DD-r²SCAN": 3.14, "HISS": 2.96, "r²SCAN": 2.66}, {"member": "Ti_Zn in zinc-blende ZnS", "HSE06": 1.88, "DD-r²SCAN": 2.0, "HISS": 1.94, "r²SCAN": 1.51}, {"member": "Ti_Ga in β-Ga₂O₃", "note": "It lies on site 2 of Ga's 2 kinds (6 O at a mean 2.00 Å in the crystal).", "HSE06": 3.51, "DD-r²SCAN": 3.99, "HISS": 3.74, "r²SCAN": 2.98}, {"member": "Ti_La in hexagonal La₂O₃", "HSE06": 4.08, "DD-r²SCAN": 4.43, "HISS": 4.25, "r²SCAN": 3.61}, {"member": "Ti_Zr in monoclinic ZrO₂", "note": "Its own record has further notes. The search for starts, in HSE06 or r²SCAN, met a state well under its own lowest Ti_Zr(+1), at this charge or another, in which the host had rearranged further or another defect had formed. That state wasn't taken as a start.", "HSE06": 0.43, "DD-r²SCAN": 0.85, "HISS": 0.95}, {"member": "Ti_Al in rhombohedral LaAlO₃", "HSE06": 4.04, "DD-r²SCAN": 4.4, "HISS": 4.27, "r²SCAN": 3.53}, {"member": "Ti_Ge in quartz-type GeO₂", "note": "Its own record has further notes. The search for starts, in HSE06 or r²SCAN, met a state well under its own lowest Ti_Ge(+1), at this charge or another, in which the host had rearranged further or another defect had formed. That state wasn't taken as a start.", "HSE06": 0.26, "DD-r²SCAN": 1.49, "HISS": 0.86}, {"member": "Ti_Al in wurtzite AlN", "HSE06": 3.55, "DD-r²SCAN": 3.92, "HISS": 3.68, "r²SCAN": 3.24}, {"member": "Ti_Hf in Hf₀.₅Zr₀.₅O₂ in hafnia's polar orthorhombic form, with Hf and Zr in alternate (001) planes", "note": "Its own record has further notes. It's outside the gap in r²SCAN. The search for starts, in HSE06 or r²SCAN, met a state well under its own lowest Ti_Hf(+1), at this charge or another, in which the host had rearranged further or another defect had formed. That state wasn't taken as a start.", "HSE06": 0.55, "DD-r²SCAN": 0.93, "r²SCAN": -0.05}, {"member": "Ti_Y in bixbyite Y₂O₃", "HSE06": 3.65, "DD-r²SCAN": 4.16, "HISS": 3.85, "r²SCAN": 3.26}, {"member": "Ti_Hf in monoclinic HfO₂", "note": "Its own record has further notes.", "DD-r²SCAN": 0.81}, {"member": "Ti_B in cubic BN", "HSE06": 3.25, "DD-r²SCAN": 3.58, "HISS": 3.42, "r²SCAN": 2.91}, {"member": "Ti_Hf in polar orthorhombic HfO₂", "note": "Its own record has further notes. It's outside the gap in r²SCAN. The search for starts, in HSE06 or r²SCAN, met a state well under its own lowest Ti_Hf(+1), at this charge or another, in which the host had rearranged further or another defect had formed. That state wasn't taken as a start.", "HSE06": 0.51}, {"member": "Ti_Mg in rock-salt MgO", "note": "Its own record has further notes.", "HSE06": 4.95, "DD-r²SCAN": 5.89, "HISS": 5.45, "r²SCAN": 4.22}, {"member": "Ti_Hf in hafnon, HfSiO₄", "DD-r²SCAN": 0.85}]}, {"quantity": "the mean of the two charges' relaxation energies, in eV", "methods_and_checks": ["DFT, in supercells of 120 to 224 sites, with the screened hybrid HSE06, r²SCAN with 1/ε∞ of exact exchange (DD-r²SCAN), the middle-range hybrid HISS and plain r²SCAN. Each has its own band edges and its own curves, along the line between the two charges' minima. A small v is a vacancy. These missed their lab check: 20 in HSE06, mostly in GaN, were too large by 0.17 eV on average (53% of their mean), as an offset and not a factor, though changes within a host were good to 28%."], "members": [{"member": "Ti_Ga in In₀.₅Ga₀.₅As, with In and Ga in alternate (001) planes (the real alloy is mostly random)", "note": "Its own record has further notes."}, {"member": "Ti_Ga in zinc-blende GaAs"}, {"member": "Ti_In in zinc-blende InP"}, {"member": "Ti_Cd in zinc-blende CdTe", "HSE06": 0.26, "DD-r²SCAN": 0.26}, {"member": "Ti_Al in zinc-blende AlAs", "r²SCAN": 0.15}, {"member": "Ti_Zn in zinc-blende ZnTe", "HISS": 0.24}, {"member": "Ti_Ga in zinc-blende GaP"}, {"member": "Ti_Zn in zinc-blende ZnSe", "DD-r²SCAN": 0.33, "HISS": 0.37}, {"member": "Ti_Sn in rutile SnO₂", "note": "HSE06's, DD-r²SCAN's and HISS's rest on an extended curve.", "HSE06": 1.19, "HISS": 1.44}, {"member": "Ti_Ga in wurtzite GaN", "note": "r²SCAN's rests on an extended curve.", "DD-r²SCAN": 0.73, "HISS": 0.81, "r²SCAN": 0.55}, {"member": "Ti_Zn in zinc-blende ZnS", "HSE06": 0.38, "DD-r²SCAN": 0.4, "r²SCAN": 0.33}, {"member": "Ti_Ga in β-Ga₂O₃", "note": "It lies on site 2 of Ga's 2 kinds (6 O at a mean 2.00 Å in the crystal). r²SCAN's rests on an extended curve.", "HSE06": 1.07, "DD-r²SCAN": 1.15, "HISS": 1.19, "r²SCAN": 0.86}, {"member": "Ti_La in hexagonal La₂O₃", "note": "HSE06's and r²SCAN's rest on an extended curve.", "HSE06": 1.46, "DD-r²SCAN": 1.51, "HISS": 1.62, "r²SCAN": 1.17}, {"member": "Ti_Zr in monoclinic ZrO₂", "note": "Its own record has further notes. HSE06's, DD-r²SCAN's and HISS's rest on an extended curve.", "HSE06": 1.23, "HISS": 1.49}, {"member": "Ti_Al in rhombohedral LaAlO₃", "HSE06": 1.04, "DD-r²SCAN": 1.08, "r²SCAN": 0.89}, {"member": "Ti_Ge in quartz-type GeO₂", "note": "Its own record has further notes. HSE06's rests on an extended curve.", "HSE06": 1.23, "DD-r²SCAN": 1.49, "HISS": 1.47}, {"member": "Ti_Al in wurtzite AlN", "HSE06": 0.86, "DD-r²SCAN": 0.91, "HISS": 0.96, "r²SCAN": 0.8}, {"member": "Ti_Hf in Hf₀.₅Zr₀.₅O₂ in hafnia's polar orthorhombic form, with Hf and Zr in alternate (001) planes", "note": "Its own record has further notes. HSE06's, DD-r²SCAN's and r²SCAN's rest on an extended curve.", "HSE06": 1.3, "DD-r²SCAN": 1.3, "HISS": 1.42}, {"member": "Ti_Y in bixbyite Y₂O₃"}, {"member": "Ti_Hf in monoclinic HfO₂", "note": "Its own record has further notes. HSE06's, DD-r²SCAN's and HISS's rest on an extended curve.", "HSE06": 1.19, "DD-r²SCAN": 1.35, "HISS": 1.46}, {"member": "Ti_B in cubic BN", "DD-r²SCAN": 0.55, "r²SCAN": 0.49}, {"member": "Ti_Hf in polar orthorhombic HfO₂", "note": "Its own record has further notes. HSE06's, DD-r²SCAN's and r²SCAN's rest on an extended curve.", "HSE06": 1.3, "DD-r²SCAN": 1.31, "HISS": 1.42}, {"member": "Ti_Mg in rock-salt MgO", "note": "Its own record has further notes.", "HSE06": 1.31, "DD-r²SCAN": 1.39, "HISS": 1.39, "r²SCAN": 1.25}, {"member": "Ti_Hf in hafnon, HfSiO₄", "note": "HSE06's, DD-r²SCAN's and HISS's rest on an extended curve.", "HSE06": 1.35, "DD-r²SCAN": 1.6}]}, {"quantity": "the classical barrier to capturing an electron, in eV, where the level is in the gap and the curves give one under 2.5", "methods_and_checks": ["DFT, in supercells of 120 to 224 sites, with the screened hybrid HSE06, r²SCAN with 1/ε∞ of exact exchange (DD-r²SCAN), the middle-range hybrid HISS and plain r²SCAN. Each has its own band edges and its own curves, along the line between the two charges' minima. A small v is a vacancy. These missed their lab check: half of 16 in HSE06 were 0.12 to 2.3 eV where the measured activation energy is under 0.09, so a high one doesn't show that the real capture is slow."], "members": [{"member": "Ti_Ga in In₀.₅Ga₀.₅As, with In and Ga in alternate (001) planes (the real alloy is mostly random)", "note": "Its own record has further notes.", "DD-r²SCAN": 0.06}, {"member": "Ti_Ga in zinc-blende GaAs"}, {"member": "Ti_In in zinc-blende InP"}, {"member": "Ti_Cd in zinc-blende CdTe"}, {"member": "Ti_Al in zinc-blende AlAs"}, {"member": "Ti_Zn in zinc-blende ZnTe", "note": "HSE06's is over 2.5."}, {"member": "Ti_Ga in zinc-blende GaP", "note": "HSE06's is over 2.5."}, {"member": "Ti_Zn in zinc-blende ZnSe"}, {"member": "Ti_Sn in rutile SnO₂"}, {"member": "Ti_Ga in wurtzite GaN", "HSE06": 0.07, "DD-r²SCAN": 0.01, "HISS": 0.03}, {"member": "Ti_Zn in zinc-blende ZnS"}, {"member": "Ti_Ga in β-Ga₂O₃", "note": "It lies on site 2 of Ga's 2 kinds (6 O at a mean 2.00 Å in the crystal). r²SCAN's rests on an extended curve.", "HSE06": 0.04, "DD-r²SCAN": 0.03, "HISS": 0.04}, {"member": "Ti_La in hexagonal La₂O₃", "note": "HSE06's, DD-r²SCAN's and r²SCAN's rest on an extended curve.", "HSE06": 0.01, "DD-r²SCAN": 0.0, "HISS": 0.0, "r²SCAN": 0.05}, {"member": "Ti_Zr in monoclinic ZrO₂", "note": "Its own record has further notes. HSE06's is over 2.5."}, {"member": "Ti_Al in rhombohedral LaAlO₃", "note": "HSE06's, DD-r²SCAN's and HISS's rest on an extended curve.", "HSE06": 0.04, "r²SCAN": 0.0}, {"member": "Ti_Ge in quartz-type GeO₂", "note": "Its own record has further notes."}, {"member": "Ti_Al in wurtzite AlN", "note": "HSE06's, DD-r²SCAN's, HISS's and r²SCAN's rest on an extended curve."}, {"member": "Ti_Hf in Hf₀.₅Zr₀.₅O₂ in hafnia's polar orthorhombic form, with Hf and Zr in alternate (001) planes", "note": "Its own record has further notes."}, {"member": "Ti_Y in bixbyite Y₂O₃", "note": "DD-r²SCAN's and r²SCAN's rest on an extended curve.", "r²SCAN": 0.03}, {"member": "Ti_Hf in monoclinic HfO₂", "note": "Its own record has further notes. HSE06's is over 2.5."}, {"member": "Ti_B in cubic BN", "note": "HSE06's and r²SCAN's rest on an extended curve."}, {"member": "Ti_Hf in polar orthorhombic HfO₂", "note": "Its own record has further notes."}, {"member": "Ti_Mg in rock-salt MgO", "note": "Its own record has further notes. HSE06's, DD-r²SCAN's, HISS's and r²SCAN's rest on an extended curve.", "HSE06": 0.01, "r²SCAN": 0.01}, {"member": "Ti_Hf in hafnon, HfSiO₄", "note": "HSE06's is over 2.5."}]}, {"quantity": "the classical barrier to capturing a hole, in eV, where the level is in the gap and the curves give one under 2.5", "methods_and_checks": ["DFT, in supercells of 120 to 224 sites, with the screened hybrid HSE06, r²SCAN with 1/ε∞ of exact exchange (DD-r²SCAN), the middle-range hybrid HISS and plain r²SCAN. Each has its own band edges and its own curves, along the line between the two charges' minima. A small v is a vacancy. These missed their lab check: half of 16 in HSE06 were 0.12 to 2.3 eV where the measured activation energy is under 0.09, so a high one doesn't show that the real capture is slow."], "members": [{"member": "Ti_Ga in In₀.₅Ga₀.₅As, with In and Ga in alternate (001) planes (the real alloy is mostly random)", "note": "Its own record has further notes.", "HSE06": 0.0, "DD-r²SCAN": 0.06}, {"member": "Ti_Ga in zinc-blende GaAs", "HSE06": 0.05, "HISS": 0.01}, {"member": "Ti_In in zinc-blende InP", "HISS": 0.02}, {"member": "Ti_Cd in zinc-blende CdTe", "note": "r²SCAN's rests on an extended curve.", "HISS": 0.06}, {"member": "Ti_Al in zinc-blende AlAs", "HISS": 0.08}, {"member": "Ti_Zn in zinc-blende ZnTe", "note": "r²SCAN's rests on an extended curve.", "HISS": 0.09}, {"member": "Ti_Ga in zinc-blende GaP", "HISS": 0.06}, {"member": "Ti_Zn in zinc-blende ZnSe"}, {"member": "Ti_Sn in rutile SnO₂", "note": "HSE06's, DD-r²SCAN's and HISS's rest on an extended curve.", "DD-r²SCAN": 0.03, "HISS": 0.05}, {"member": "Ti_Ga in wurtzite GaN"}, {"member": "Ti_Zn in zinc-blende ZnS"}, {"member": "Ti_Ga in β-Ga₂O₃", "note": "It lies on site 2 of Ga's 2 kinds (6 O at a mean 2.00 Å in the crystal)."}, {"member": "Ti_La in hexagonal La₂O₃"}, {"member": "Ti_Zr in monoclinic ZrO₂", "note": "Its own record has further notes. HSE06's, DD-r²SCAN's and HISS's rest on an extended curve.", "DD-r²SCAN": 0.03, "HISS": 0.05}, {"member": "Ti_Al in rhombohedral LaAlO₃"}, {"member": "Ti_Ge in quartz-type GeO₂", "note": "Its own record has further notes. HSE06's, DD-r²SCAN's and HISS's rest on an extended curve.", "DD-r²SCAN": 0.0, "HISS": 0.06}, {"member": "Ti_Al in wurtzite AlN"}, {"member": "Ti_Hf in Hf₀.₅Zr₀.₅O₂ in hafnia's polar orthorhombic form, with Hf and Zr in alternate (001) planes", "note": "Its own record has further notes. HSE06's, DD-r²SCAN's and HISS's rest on an extended curve.", "HSE06": 0.09, "DD-r²SCAN": 0.02, "HISS": 0.03}, {"member": "Ti_Y in bixbyite Y₂O₃"}, {"member": "Ti_Hf in monoclinic HfO₂", "note": "Its own record has further notes. HSE06's, DD-r²SCAN's and HISS's rest on an extended curve.", "DD-r²SCAN": 0.05, "HISS": 0.07}, {"member": "Ti_B in cubic BN", "note": "HSE06's is over 2.5."}, {"member": "Ti_Hf in polar orthorhombic HfO₂", "note": "Its own record has further notes. HSE06's and DD-r²SCAN's rest on an extended curve.", "DD-r²SCAN": 0.02, "HISS": 0.03}, {"member": "Ti_Mg in rock-salt MgO", "note": "Its own record has further notes. HSE06's is over 2.5. r²SCAN's rests on an extended curve."}, {"member": "Ti_Hf in hafnon, HfSiO₄", "note": "HSE06's, DD-r²SCAN's and HISS's rest on an extended curve.", "DD-r²SCAN": 0.09}]}]}